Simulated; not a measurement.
{"formula": "Mg6Bi2PN", "space_group": "Fm-3m", "property": "orbital make-up of the electronic states", "method": {"name": "r²SCAN, with Löwdin's projections of the states", "program": "our DFT code", "known_error": "In our tests on 61 crystals, our DFT code and VASP agreed within 0.05 eV on a centre and 1 point on a share nine times in ten, but another choice of orbitals often changes a share by 10 to 60% of itself, and typically moves a centre by 0.1 eV, or by 0.3 for an early metal's d and 0.7 for a metal's p."}, "notes": ["Our DFT code projects the states on free atoms' orbitals, made orthogonal by Löwdin's method, and our own script averages over energy, so counts and shares are approximate.", "A shell's centre is the mean energy of the middle 80% of its filled states, over all its element's atoms, and its marks are the means around their 10% and 90% points. Its count includes its share of the bonds, so a formally empty shell has one too.", "What a shell has below the lowest energy that is counted, as in the 2s bands of N, O and F, is left out, so its count can be short.", "Energies are from the valence-band top, and states are counted down to −12 eV, or −17 for Bi 6s. A shell may have gaps between its marks, so its centre is a mean and needn't be a level. Weight in a distant band can pull a mark far out, and the centre too.", "The shares of the highest filled and the lowest empty state are means over any states that are degenerate with them. Those within 0.3 eV can differ, since a flatter band nearby can outweigh that state.", "These states are calculated without spin–orbit coupling, which would split Bi 6p, and could mix or swap the make-up of the band edges.", "The remaining notes are on the crystal's structure and ground state.", "The ground state's two gaps alone don't show whether spin–orbit coupling has inverted the bands.", "Without spin–orbit coupling, the gap in r²SCAN of a compound of Pb, Bi or Po can be far wider than the real one, as it is in PbTe and Bi₂Te₃.", "With spin–orbit coupling a gap in r²SCAN is usually too narrow, unless the bands are inverted, so it needn't be nearer the real one than the gap without."], "caution": "Some of these results are doubtful; see the notes after them.", "structure": {"cell": {"a": 9.273}, "sites": [["Mg", "24e", 0.27, 0, 0], ["Bi", "8c", 0.25, 0.25, 0.25], ["P", "4a", 0, 0, 0], ["N", "4b", 0.5, 0.5, 0.5]], "relaxed_in": "r²SCAN", "starting_structure": "a calculated one from the Materials Project"}, "values": {"filled_shells": {"Bi 6s": {"electrons_per_atom": 1.9, "centre_eV": -10.42, "lower_mark_eV": -11.1, "upper_mark_eV": -8.0}, "Bi 6p": {"electrons_per_atom": 4.9, "centre_eV": -1.89, "lower_mark_eV": -4.7, "upper_mark_eV": -0.4}, "P 3p": {"electrons_per_atom": 5.0, "centre_eV": -2.97, "lower_mark_eV": -4.7, "upper_mark_eV": -0.8}, "N 2p": {"electrons_per_atom": 5.0, "centre_eV": -3.83, "lower_mark_eV": -5.0, "upper_mark_eV": -1.3}}, "shares_within_0.3_eV_of_the_valence_band_top_percent": {"Bi 6p": 71, "P 3p": 11, "N 2p": 9, "the rest": 8}, "shares_within_0.3_eV_of_the_conduction_band_bottom_percent": {"Bi 6p": 3, "Bi 6s": 2, "the rest": 94}, "shares_of_the_highest_filled_state_percent": {"Bi 6p": 69, "N 2p": 17, "P 3p": 7, "the rest": 7}, "shares_of_the_lowest_empty_state_percent": {"Bi 6s": 25, "the rest": 75}}, "ground_state": {"method": "r²SCAN", "program": "our DFT code", "energy_above_hull_meV_per_atom": 35, "magnetic_order": "none"}, "notes_on_the_results": {"notes": ["The rest of the states lies in shells that aren't named, such as most elements' outer s, or in no orbital, as between the atoms. At the conduction-band bottom it is so large that the named shells are a poor description. Most metals' empty p shells aren't projected on, so their neighbours' counts and shares take in part of that weight."]}, "run_times": {"this_property": ["Our DFT code, r²SCAN single point with density of states (10 atoms, 6×6×6 k-mesh, 11×11×11 k-mesh for the density of states): 7 s on 16 vCPUs (AMD EPYC)."]}}